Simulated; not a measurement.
{"formula": "AgRuH2Cl8", "space_group": "P-1", "property": "effective masses", "method": {"name": "r²SCAN+rVV10 without spin–orbit coupling or phonons, as the bare bands' conductivity masses, averaged over each edge's carriers at 300 K", "program": "The DFT code and BoltzTraP2 26.3.1"}, "notes": ["A carrier's mass is the harmonic mean over directions.", "The distance to the next band is the least at one k-point, among the states within 0.1 eV of the edge.", "The moments are held in their order, which a real crystal may have lost at 300 K. Another order, even of nearly the same energy, can halve or double a heavy mass.", "Values are capped at 50 mₑ. A heavier mass is only rough, and the interpolation's noise can make it far too light.", "The remaining notes are on the crystal's structure and ground state.", "Without a U, the gap in r²SCAN+rVV10 of a compound with moments on an open d shell can be several times too narrow.", "r²SCAN+rVV10 can choose the wrong magnetic order, or give one to a crystal that really has none."], "caution": "Some of these results are doubtful; see the notes after them.", "values": {"electron_mass_mₑ": 3.9, "electron_masses_by_direction_mₑ": {"at 4° from [110]": 1.8, "at 6° from [1−10]": 6.3, "at 2° from the normal to the ab plane": 22}, "electron_density_of_states_mass_mₑ": 3.6, "effective_density_of_conduction_states_at_300_K_per_cm3": 1.7e+20, "distance_to_the_next_conduction_band_of_its_spin_eV": 0.16, "hole_mass_mₑ": 3.0, "hole_masses_by_direction_mₑ": {"along c": 1.5, "at 2° from [110]": 3.3, "at 3° from [1−10]": "over 50"}, "hole_density_of_states_mass_mₑ": 9.1, "effective_density_of_valence_states_at_300_K_per_cm3": 6.9e+20, "distance_to_the_next_valence_band_of_its_spin_eV": 0.01}, "structure": {"cell": {"a": 5.773, "b": 6.067, "c": 7.564, "alpha": 90.17, "beta": 89.15, "gamma": 85.74}, "sites": [["Ag", "1a", 0, 0, 0], ["Ru", "1b", 0, 0, 0.5], ["H", "2i", 0.2606, 0.3242, 0.2006], ["Cl", "2i", 0.231, 0.8161, 0.2851], ["Cl", "2i", 0.2369, 0.8423, 0.7161], ["Cl", "2i", 0.2284, 0.2949, 0.4832], ["Cl", "2i", 0.2738, 0.3193, 0.0262]], "relaxed_in": "r²SCAN+rVV10", "starting_structure": "a calculated one from the Alexandria database"}, "ground_state": {"method": "r²SCAN+rVV10", "program": "dft", "energy_above_hull_meV_per_atom": 11, "magnetic_order": "antiferromagnetic"}, "notes_on_the_results": {"notes": ["Holes: 1.47 mₑ along c, 3.30 at 2° from [110] and over 96 at 3° from [1−10], with a harmonic mean of 3.02. Their density-of-states mass, with all bands and valleys, is 9.07 mₑ. At the edge's own wavevector, the next band of its spin lies 0.23 eV lower. Among the states within 0.1 eV of the edge, that vertical distance falls to about 0.01 eV.", "The gap of these bands, 0.22 eV, is well under HSE06's, 0.76, so their edges may be other states than the real ones, or have other shapes.", "The magnetic cell is twice as large as the crystal's primitive cell. That folds the bands, so the next band can be the same one, brought from another wavevector.", "The remaining notes are on the crystal's structure and ground state.", "The ground state leaves out spin–orbit coupling, which is strong on Ru, and can change or remove the moments, and with them the order and any gap."], "on_the_method": {"known_error": "We have no test on magnets or on bands as narrow as its electrons' and holes', whose masses depend strongly on the functional, and whose real carriers often hop as small polarons."}}, "run_times": {"this_property": ["r²SCAN+rVV10 single point with band energies, 5 runs (24 atoms, 180 k-points, spin-polarised): from 94 s (bands at 61 k-points) to 3.8 min (bands at 320 k-points) on 16 vCPUs (Intel Xeon), summing to 13 min.", "BoltzTraP2, band interpolation and Boltzmann transport (24 atoms, 14 bands, 592 irreducible k-points): 8 s on 4 vCPUs (Intel Xeon).", "Together these used 3.4 vCPU-hours."]}}